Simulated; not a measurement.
{"formula": "Sc2Mg2CuAu2Zn", "space_group": "P-4m2", "property": "surface energy and work function", "of": {"face": "(0 0 1)", "terminations": ["ScMg, with CuAu at 1.62 Å beneath it as cut", "AuZn, with ScMg at 1.67 Å beneath it as cut"]}, "method": {"name": "r²SCAN on a slab", "program": "dft", "known_error": "In our r²SCAN tests, work functions were 0.2 eV too low on average and up to 0.7 (37 faces of 16 crystals), and five elements' mean surface energies within 21% of measurement; compounds' are untested."}, "notes": ["The surface stress is rough: in our test on one face of a metal, it went from 0.8 to 1.9 N/m with the mesh and the thickness.", "The cut breaks 9.4 Mg–Au (2.85 Å), 9.4 Mg–Zn (2.85 Å), 9.4 Sc–Au (2.85 Å), 9.4 Sc–Mg (3.34 Å), 9.4 Sc–Zn (2.85 Å), 4.7 Au–Zn (3.29 Å) and 4.7 Cu–Au (3.29 Å) bonds per nm², for the two new faces together.", "The slab's two sides differ, so its energy and stress are their means, and any pair of numbers is in the order of the terminations.", "The slab is bare and stoichiometric. A learned potential (PET-OMat) chose its cut and starting positions, from which r²SCAN relaxed it, with its middle held. A reconstruction may have been missed, and no other thickness was tried.", "The values leave out spin–orbit coupling."], "values": {"mean_surface_energy_J_per_m2": 1.43, "work_function_eV": [3.31, 4.23], "mean_tensile_surface_stress_averaged_over_directions_N_per_m": 1.3, "outer_atoms_move_out_from_slab_middle_A": [{"Mg": -0.05, "Sc": -0.09}, {"Au": -0.14, "Zn": 0.14}]}, "structure": {"cell": {"a": 4.621, "c": 6.576}, "sites": [["Sc", "2g", 0, 0.5, 0.245], ["Mg", "2g", 0, 0.5, 0.7536], ["Cu", "1a", 0, 0, 0], ["Au", "1b", 0.5, 0.5, 0], ["Au", "1d", 0, 0, 0.5], ["Zn", "1c", 0.5, 0.5, 0.5]], "relaxed_in": "r²SCAN", "starting_structure": "a calculated one from the Open Quantum Materials Database", "slab": {"atoms": 16, "thickness_A": 13.2, "surface_cell": {"a": 4.62, "b": 4.62, "gamma": 90.0}}}, "ground_state": {"method": "r²SCAN", "program": "dft", "energy_above_hull_meV_per_atom": 17, "magnetic_order": "none"}, "notes_on_the_results": {"notes": ["Another cut of this face gives 1.45 J/m², as the mean of its two sides.", "Another cut of this face gives 1.49 J/m²."]}, "run_times": {"this_property": ["The learned potential PET-OMat, first guess at the structure, which DFT may not use (8 atoms): 9 s on 4 vCPUs (AMD EPYC).", "The learned potential PET-OMat, screening and relaxations of candidate slabs, 4 runs (at most 112 atoms): from 21 s (1 face) to 4.4 min (13 faces) on 16 vCPUs, summing to 5.8 min.", "r²SCAN relaxation in a fixed cell, 6 runs (cell with vacuum): from 31 s (16 atoms, 64 k-points, 4 steps) to 2.1 min (48 atoms, 20 k-points, 5 steps) on 16 vCPUs, summing to 7.2 min.", "r²SCAN single point, 9 runs: from 17 s (16 atoms, 810 k-points) to 2.0 min (48 atoms, 42 k-points, cell with vacuum) on 16 vCPUs, summing to 7.7 min.", "r²SCAN single point, 3 runs (8 atoms): from 34 s (1,440 k-points) to 83 s (1,512 k-points) on 4 vCPUs (AMD EPYC), summing to 2.9 min.", "Together these used 5.7 vCPU-hours.", "These runs were for 6 cuts of its faces together."]}}